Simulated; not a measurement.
{"formula": "C5H6N4", "space_group": "P-1", "property": "Bader charges", "method": {"name": "r²SCAN+rVV10, with Bader's analysis of the density", "program": "our DFT code", "known_error": "In our tests on over 100 crystals, our DFT code's and VASP's mean charges of an element differed by 0.01 e in the median, and by about 0.3 e at most, in perchlorates, where our DFT code's match a calculation with all the electrons."}, "notes": ["Sites are numbered by element in the order of the structure's list, and are given only where an element's atoms differ by 0.05 e or more.", "A Bader charge is not an oxidation state: in a salt it's usually smaller, and in an alloy it also counts how the atoms share the space.", "Our own script averages the atoms' charges, and gives any maximum of the density on a bond between two like atoms of a non-metal or metalloid to those atoms.", "The remaining notes are on the crystal's structure and ground state.", "In a crystal of molecules, the gap in r²SCAN+rVV10 was typically 35 to 45% narrower than by G₀W₀ in our tests."], "values": {"mean_charges_e": {"C": 0.71, "H": 0.28, "N": -1.3}, "charges_of_unlike_sites_e": {"C1": 1.28, "C2": 1.16, "C3": -0.02, "C4": 0.56, "C5": 0.56, "H1": 0.09, "H2": 0.49, "H3": 0.39, "H4": 0.11, "H5": 0.47, "H6": 0.11}, "mean_basin_volumes_Å3": {"C": 8.2, "H": 4.5, "N": 15.7}}, "structure": {"cell": {"a": 5.395, "b": 6.936, "c": 7.563, "alpha": 86.26, "beta": 73.18, "gamma": 81.88}, "sites": [["C", "2i", -0.0024, 0.3385, 0.2456], ["C", "2i", 0.0129, 0.7292, 0.5598], ["C", "2i", 0.0189, 0.8333, 0.2139], ["C", "2i", 0.2036, 0.1256, 0.6397], ["C", "2i", 0.2398, 0.7406, 0.2565], ["H", "2i", 0.0186, 0.8681, 0.0726], ["H", "2i", 0.2318, 0.5046, 0.9], ["H", "2i", 0.3608, 0.2659, 0.1691], ["H", "2i", 0.3829, 0.0477, 0.6603], ["H", "2i", 0.3863, 0.5605, 0.6684], ["H", "2i", 0.423, 0.7084, 0.1498], ["N", "2i", 0.2076, 0.177, 0.4658], ["N", "2i", 0.2149, 0.3275, 0.1149], ["N", "2i", 0.233, 0.5876, 0.7821], ["N", "2i", 0.2384, 0.6868, 0.4297]], "relaxed_in": "r²SCAN+rVV10", "starting_structure": "a measured one from the Crystallography Open Database"}, "ground_state": {"method": "r²SCAN+rVV10", "program": "our DFT code", "energy_above_hull_meV_per_atom": 177, "magnetic_order": "none"}, "notes_on_the_results": {"notes": ["The basins leave out 2% of the cell, where the density is under 0.001 electrons per bohr³.", "The remaining notes are on the crystal's structure and ground state.", "Its volume ends 8% smaller than in the measured structure from which it began. The calculation leaves out thermal and zero-point expansion."]}, "run_times": {"this_property": ["Our DFT code, r²SCAN+rVV10 single point with Bader charges (30 atoms, 168 k-points): 23 s on 16 vCPUs (Intel Xeon)."]}}